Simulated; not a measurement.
{"formula": "ScPd6Te", "space_group": "P4/mmm", "property": "relaxed structure and formation energy", "method": {"name": "r²SCAN", "program": "dft", "known_error": "On alloys and other crystals with few anions or none in our tests, it missed measured formation enthalpies by 0.05 eV per atom and volumes by 1.5% on average. Its competing phases and elements may have used any of our builds. Put on one zero, their energies agreed within 0.13 meV per atom in nine of ten, but about one magnetic run in fifty ended in another state."}, "notes": ["A learned potential took the relaxation's first steps, and DFT finished it. No distortion of lower symmetry was looked for, except any that an order of spins or orbitals brings, so the crystal may be unstable against one.", "The values with spin–orbit coupling rest on a further run, with no atom moved. All the others leave it out.", "The hull is built from a list of measured and predicted phases of these elements, in the same method. Most of those were relaxed by a learned potential and then loosely by DFT, which in a few left the potential's cell as it was.", "In our tests the cohesive energies of 22 transition metals missed by 0.4 eV per atom on average, and a compound carries its elements' errors in proportion.", "The states at the Fermi level are averaged over about 0.1 eV.", "A label such as Pd1 counts that element's sites, in the structure's order.", "The formation energy is relative to hcp Sc (ferromagnetic in r²SCAN, unlike the real metal; the moments lower that metal by about 40 meV per Sc atom), fcc Pd (ferromagnetic in r²SCAN, unlike the real metal; the moments lower that metal by about 10 meV per Pd atom) and trigonal Te.", "Our list of phases has no other structure of this formula, so none was compared."], "values": {"formation_energy_eV_per_atom": -0.528, "energy_above_hull_meV_per_atom": 54, "cohesive_energy_eV_per_atom": 4.39, "band_gap_eV": 0.0, "states_at_fermi_level_per_eV_per_atom": 0.5, "unenhanced_sommerfeld_coefficient_mJ_per_K2_per_mol_of_atoms": 1.18, "density_g_per_cm3": 10.4, "volume_Å3_per_atom": 16.19, "magnetic_order": "none", "formation_energy_with_spin_orbit_eV_per_atom": -0.521, "band_gap_with_spin_orbit_eV": 0.0, "states_at_fermi_level_with_spin_orbit_per_eV_per_atom": 0.5, "dimensions_of_bonding": 3, "is_polar": false, "nearest_neighbours_Å": {"Pd–Pd": 2.81, "Sc–Pd": 2.81, "Pd–Te": 2.83}, "neighbours": {"Sc": "12 Pd (8 at 2.81 and 4 at 2.83 Å) [cuboctahedron]", "Pd1": "8 Pd at 2.81 Å and 4 Sc at 2.83 Å [cuboctahedron]", "Pd2": "4 Te at 2.83 Å and 8 Pd at 2.88 Å", "Pd3": "2 Sc at 2.81 Å, 8 Pd (2 at 2.81, 4 at 2.83 and 2 at 2.88 Å) and 2 Te at 2.88 Å", "Te": "12 Pd (4 at 2.83 and 8 at 2.88 Å) [TePd₁₂ cuboctahedron]"}, "lowest_mixture_of_other_formulas": [{"formula": "Sc2Pd8Te", "space_group": "P4/mmm", "share_of_atoms": 0.688, "formation_energy_eV_per_atom": -0.74, "structure_is_by_analogy": true}, {"formula": "Pd5Te", "space_group": "C2/m", "share_of_atoms": 0.268, "formation_energy_eV_per_atom": -0.208, "structure_is_by_analogy": true}, {"formula": "Pd3Te2", "space_group": "R32", "share_of_atoms": 0.045, "formation_energy_eV_per_atom": -0.398, "structure_is_from": "OQMD"}], "energy_above_that_mixture_meV_per_atom": 54}, "structure": {"cell": {"a": 4.004, "c": 8.078}, "sites": [["Sc", "1a", 0, 0, 0], ["Pd", "1c", 0.5, 0.5, 0], ["Pd", "1d", 0.5, 0.5, 0.5], ["Pd", "4i", 0, 0.5, 0.2433], ["Te", "1b", 0, 0, 0.5]], "relaxed_in": "r²SCAN", "before_relaxation": {"source": "a calculated one from the Alexandria database", "space_group": "P4/mmm", "cell": {"a": 4.037, "c": 8.128}, "sites": [["Sc", "1a", 0, 0, 0], ["Pd", "1c", 0.5, 0.5, 0], ["Pd", "1d", 0.5, 0.5, 0.5], ["Pd", "4i", 0, 0.5, 0.2444], ["Te", "1b", 0, 0, 0.5]]}}, "notes_on_the_results": {"notes": ["Through its 4 Te, Pd2 shares edges with 12 Pd, and corners with 20 Pd (Pd–Te–Pd 119 to 180°). Through its 2 Te, Pd3 shares edges with 3 Pd, and corners with 16 Pd (Pd–Te–Pd 59 to 180°). That count leaves out Sc.", "No lower state came from starting with parallel spins."]}, "run_times": {"relaxation_and_ground_state": ["The learned potential PET-MAD, first guess at the structure, which DFT may not use (8 atoms): 11 s on 4 vCPUs (Intel Xeon).", "r²SCAN single point, 5 runs (8 atoms): from 8 s (64 k-points, spin-polarised) to 14 s (648 k-points) on 4 vCPUs, summing to 57 s.", "r²SCAN relaxation (8 atoms, 294 k-points, 8 steps): 18 s on 4 vCPUs (Intel Xeon).", "r²SCAN single point with band energies (8 atoms, 384 k-points, bands at 160 k-points): 39 s on 4 vCPUs (Intel Xeon).", "r²SCAN single point with density of states (8 atoms, 144 k-points, 1,152-point k-mesh for the density of states): 18 s on 4 vCPUs (AMD EPYC).", "r²SCAN+SOC single point with density of states (8 atoms, 144 k-points, 1,152-point k-mesh for the density of states): 18 s on 16 vCPUs (AMD EPYC).", "Together these used 14 vCPU-minutes."]}}